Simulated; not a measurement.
{"property": "how strain changes a hop's barrier", "host": "zinc-blende GaAs", "formula": "GaAs", "defect": "an interstitial W", "symbol": "W_i", "method": "Plane-wave PAW DFT, in a supercell of 256 sites with one k-point away from Γ, Gaussian smearing of 0.01 eV and no symmetry, at 0 K and without vibrations, dispersion or spin–orbit coupling. The starts are the lowest form and the highest saddle of the lowest path for long-range travel that a search with elastic bands had found in r²SCAN, without strain and with an older build. r²SCAN relaxed the atoms to 0.005 eV/Å without strain, and to 0.01 at each strain of the series. The saddle, to twice those forces, came from a minimum-mode search that tested its curvature and order once but not its ends, and was mostly followed by relaxations across that mode and our own Newton steps along it. HSE06 and PBEsol each moved the atoms again, without strain. Each method has its own lattice and elastic constants, and its cutoff's middle is 450 eV in r²SCAN, 390 eV in HSE06 and 390 eV in PBEsol. Each relaxed cell was searched for lower electronic states, with an open shell's net spin held. A strained one starts from the unstrained structure and magnetic order, so another form may come lower under strain. Dipoles come from the stress less the perfect supercell's, averaged over the defect's own symmetry.", "known_error": "This kind missed its check against measurements. The main methods missed five measured migration volumes, all small, by 93% of their mean size on average. Only one was in a host with a gap, germanium, where r²SCAN has the right sign but over twice the size. No saddle's anisotropy was checked. A migration volume can depend on the supercell's size, mostly in oxides and Ge. In r²SCAN a larger supercell changed 13 of 77 migration volumes by over 10% and 0.5 Å³, with a median of 19% among those. Ten of them were among the 32 in oxides, and two among the five in Ge.", "definitions": "Strain and stress are positive in tension. The conventional cell's a lies along x and its b in the plane of x and y, and tensors are listed as xx, yy, zz, yz, xz and xy. The elastic dipole is minus the formation energy's slope in the strain, with the atoms' chemical potentials fixed. The relaxation volume is that energy's slope in the pressure, where 1 Å³ is 6.24 meV/GPa. It's the crystal's change of volume at a fixed number of sites. An atom's listed neighbours are only its nearest, and may leave out bonds that are over about a tenth longer. The barrier is the saddle's energy over the lowest form's, which needn't lie beside it, and leaves out the defect's formation. The migration dipole is the saddle's less the mean over the lowest form's orientations, and a positive migration volume means that pressure raises the barrier. Under biaxial strain the crystal is a film on the named plane with a free face, and under uniaxial stress a bar along the named direction with free sides, both by linear elasticity. Slopes are for the printed orientation under each equivalent plane or direction. The series takes at each sign the one that lowers the energy most, as if the defect could turn, and does so for the form and the saddle separately, so it gives the easiest copy of this hop, which needn't be enough for long-range travel. The barrier's slopes hold only while a strain splits the lowest form's orientations by less than kT.", "notes": ["By the search, a change of spin on the way could lower the barrier.", "This charge needn't be the stable one at a given Fermi level.", "The series changes the barrier by more than the margin at which the search met another form. No such rival was strained, so at the larger strains this needn't be the barrier to travel.", "In r²SCAN the search for lower electronic states lowered the saddle by 0.51 eV, and the values are for that lower state."], "host_crystal": {"space_group": "F-43m", "a_b_c_Å": {"r²SCAN": [5.668, 5.668, 5.668], "HSE06": [5.684, 5.684, 5.684], "PBEsol": [5.659, 5.659, 5.659]}, "volume_per_atom_Å3": {"r²SCAN": 22.76, "HSE06": 22.95, "PBEsol": 22.66}, "bulk_modulus_GPa": {"r²SCAN": 72, "HSE06": 72, "PBEsol": 69}, "elastic_constants_in_r²SCAN_GPa": {"C11": 117, "C12": 50, "C44": 60}, "band_gap_eV": {"r²SCAN": 0.96, "HSE06": 1.28, "PBEsol": 0.43}, "gap_under_pressure_meV_per_GPa": {"r²SCAN": 110.7, "HSE06": 117.0, "PBEsol": 107.0}}, "lowest_form": {"charge": 0, "net_spin_μB": 0, "structure_in_r²SCAN": {"point_group_within_0.04_Å": "-43m", "in_words": "One W lies between the sites, with 4 Ga at 2.56 Å and 6 As at 2.86 Å.", "nearest_atoms_Å": ["W 0.00 0.00 0.00", "Ga 1.48 -1.48 1.48", "Ga -1.48 1.48 1.48", "Ga -1.48 -1.48 -1.48", "Ga 1.48 1.48 -1.48", "As -2.86 0.00 0.00", "As 0.00 -2.86 0.00", "As 2.86 0.00 0.00", "As 0.00 2.86 0.00", "As 0.00 0.00 2.86", "As 0.00 0.00 -2.86"]}, "Bader_charges_and_volumes_in_r²SCAN": "W +0.38 e and 19.3 Å³; the perfect host's As -0.77 e and 28.9 Å³; the perfect host's Ga +0.77 e and 16.6 Å³", "elastic_dipole_eV": {"r²SCAN": [3.6, 3.6, 3.6, 0.0, 0.0, 0.0], "HSE06": [2.8, 2.8, 2.8, 0.0, 0.0, 0.0], "PBEsol": [2.8, 2.8, 2.8, 0.0, 0.0, 0.0]}, "relaxation_volume_Å3": {"r²SCAN": 7.9, "HSE06": 6.3, "PBEsol": 6.5}}, "saddle": {"charge": 0, "net_spin_μB": 2, "structure_in_r²SCAN": {"point_group_within_0.04_Å": "m", "in_words": "One W lies between the sites, with 1 Ga at 2.43 Å, 2 As at 2.50 Å, 1 Ga at 2.64 Å, 1 As at 2.71 Å and 2 Ga at 2.83 Å. The host's other largest moves are Ga by 0.63 Å, Ga by 0.46 Å, Ga by 0.34 Å and Ga by 0.34 Å. The largest moments, in μB, are 1.40 on W.", "nearest_atoms_Å": ["W 0.00 0.00 0.00", "Ga 0.93 -2.04 0.93", "As -0.82 -0.01 2.37", "As 2.37 -0.01 -0.82", "Ga -1.62 -1.32 -1.62", "As -0.57 2.59 -0.57", "Ga 0.94 1.36 -2.30", "Ga -2.30 1.36 0.94"]}, "Bader_charges_and_volumes_in_r²SCAN": "W +0.48 e and 19.3 Å³", "elastic_dipole_eV": {"r²SCAN": [10.4, 14.5, 10.4, -1.9, -4.0, -1.9], "HSE06": [10.1, 13.5, 10.1, -2.1, -4.1, -2.1], "PBEsol": [10.3, 11.1, 10.3, -1.9, -2.6, -1.9]}, "relaxation_volume_Å3": {"r²SCAN": 26.1, "HSE06": 25.0, "PBEsol": 24.4}}, "hop": {"largest_moves_between_its_ends": "W by (0.9, 0.9, 0.9) Å and Ga by (0.9, 0.8, 0.8) Å", "barrier_eV": {"r²SCAN": 1.4, "HSE06": 1.52, "PBEsol": 1.47}, "migration_dipole_eV": {"r²SCAN": [6.9, 10.9, 6.9, -1.9, -4.0, -1.9], "HSE06": [7.3, 10.7, 7.3, -2.1, -4.1, -2.1], "PBEsol": [7.5, 8.3, 7.5, -1.9, -2.6, -1.9]}, "migration_volume_Å3": {"r²SCAN": 18.2, "HSE06": 18.7, "PBEsol": 18.0}, "slopes_of_the_barrier": {"meV_per_%_of_biaxial_strain": {"(0 0 1), (1 0 0)": {"r²SCAN": -119, "HSE06": -118, "PBEsol": -90}, "(0 1 0)": {"r²SCAN": -44, "HSE06": -55, "PBEsol": -76}}, "meV_per_%_of_strain_under_uniaxial_stress": {"[1 1 0], [0 1 1]": {"r²SCAN": -40, "HSE06": -36, "PBEsol": -25}, "[1 -1 0], [0 1 -1]": {"r²SCAN": -78, "HSE06": -79, "PBEsol": -63}, "[1 0 -1]": {"r²SCAN": -62, "HSE06": -68, "PBEsol": -64}, "[1 0 1]": {"r²SCAN": 19, "HSE06": 15, "PBEsol": -10}}}, "classical_rates_with_an_assumed_prefactor_of_1e13_per_s": {"at_400_°C": {"log10_of_hops_per_s": {"r²SCAN": 2.5, "HSE06": 1.6, "PBEsol": 2.0}, "factor_at_1_GPa_of_pressure": {"r²SCAN": 0.14, "HSE06": 0.13, "PBEsol": 0.14}, "range_of_the_methods_in_decades": 0.9}}}, "agreement_of_the_methods": "Each of the defect's volumes and slopes has 3 methods. Of the 9 that aren't close to zero, they differ on the sign of 1 (the uniaxial slope for the barrier on [1 0 1]), and their range is a median 21% of the largest size.", "series_in_r²SCAN": {"hydrostatic_pressure": {"volume_change_%": [-1.5, 0.0, 1.5], "pressure_GPa": [1.13, 0.0, -1.05], "lowest_form": {"change_in_formation_energy_meV": [56, 0, -52], "mean_distance_from_W_to_its_4_nearest_Ga_Å": [2.557, 2.563, 2.568]}, "saddle": {"change_in_formation_energy_meV": [180, 0, -173], "mean_distance_from_W_to_its_2_nearest_Ga_Å": [2.53, 2.535, 2.541]}, "barrier_eV": [1.524, 1.399, 1.277]}, "biaxial_strain_on_(0 0 1)_unless_another_is_named": {"strain_%": [-2.0, -1.0, 0.0, 1.0, 2.0], "stress_GPa": [-2.68, -1.29, 0.0, 1.2, 2.31], "volume_change_per_unit_strain": 1.15, "lowest_form": {"change_in_formation_energy_meV": [91, 43, 0, -39, -74], "mean_distance_from_W_to_its_4_nearest_Ga_Å": [2.554, 2.558, 2.563, 2.567, 2.571]}, "saddle": {"plane": ["(0 1 0)", "(0 1 0)", null, "(0 0 1)", "(0 0 1)"], "change_in_formation_energy_meV": [114, 67, 0, -172, -363], "mean_distance_from_W_to_its_2_nearest_Ga_Å": [2.539, 2.543, 2.535, 2.545, 2.552]}, "barrier_eV": [1.422, 1.423, 1.399, 1.265, 1.11]}, "uniaxial_stress_along_[1 1 0]_unless_another_is_named": {"strain_%": [-1.0, 0.0, 1.0], "stress_GPa": [-1.26, 0.0, 1.19], "volume_change_per_unit_strain": 0.56, "lowest_form": {"change_in_formation_energy_meV": [17, 0, -23], "mean_distance_from_W_to_its_4_nearest_Ga_Å": [2.561, 2.563, 2.565]}, "saddle": {"direction": ["[1 0 1]", null, "[1 -1 0]"], "change_in_formation_energy_meV": [-5, 0, -105], "mean_distance_from_W_to_its_2_nearest_Ga_Å": [2.54, 2.535, 2.538]}, "barrier_eV": [1.377, 1.399, 1.317]}}, "run_times": ["r²SCAN relaxation and search for lower states of the perfect supercell, in the DFT code (256 atoms): 281 s on 32 vCPUs (AMD EPYC).", "r²SCAN relaxation and search for lower states, in the DFT code (257 atoms): 1,032 s on 32 vCPUs (AMD EPYC 9755).", "r²SCAN relaxations and searches for lower states under strain of the perfect supercell, in the DFT code, 6 runs (256 atoms): 476 to 864 s each on 32 vCPUs (AMD EPYC, Intel Xeon).", "r²SCAN relaxations and searches for lower states under strain, in the DFT code (257 atoms): 6,989 s on 32 vCPUs (Intel Xeon 6975P-C).", "r²SCAN saddle search and search for lower states, in the DFT code (257 atoms): 14,936 s on 32 vCPUs (AMD EPYC 9755).", "r²SCAN saddle searches and searches for lower states under strain, in the DFT code (257 atoms): 11,855 s on 32 vCPUs (Intel Xeon 6975P-C).", "HSE06 relaxation and search for lower states of the perfect supercell, in the DFT code (256 atoms): 90 s on one H200.", "HSE06 relaxation and search for lower states, in the DFT code (257 atoms): 108 s on one H100.", "HSE06 saddle search and search for lower states, in the DFT code (257 atoms): 227 s on one H100.", "PBEsol relaxation and search for lower states of the perfect supercell, in the DFT code (256 atoms): 171 s on 32 vCPUs (AMD EPYC).", "PBEsol relaxation and search for lower states, in the DFT code (257 atoms): 388 s on 32 vCPUs (AMD EPYC 9755).", "PBEsol saddle search and search for lower states, in the DFT code (257 atoms): 1,234 s on 32 vCPUs (AMD EPYC 9755)."]}